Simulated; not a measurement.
{"formula": "Ag2MgGeS4", "space_group": "I-4", "property": "point defect", "of": {"defect": "Ge vacancy"}, "method": {"name": "HSE06 supercell at one k-point, with the atoms held where r²SCAN left them after a search in PBEsol, and corrected for its size", "program": "VASP 6.6.1, with our DFT code for the band gap and the permittivities, and pydefect 0.10.1 for the correction", "known_error": "This sort of defect wasn't checked systematically, but donors' levels deeper than 0.1 eV were 0.3 eV from measured ones on average, and anion vacancies' 0.5 eV."}, "notes": ["Charges from +4 to −4 were calculated, in a supercell of 48 atoms whose images lie 10.6 Å apart. There, at one mean-value k-point, away from Γ, VASP relaxed 64 defect structures with PBEsol, and then, with r²SCAN, the best at each charge that the defect held. A relaxation stops, often at its first step in the second functional, once it is predicted to gain under 4 meV more in the first or 8 meV in the second, and that gain is counted. One that runs out of steps may have up to 50 meV left. The size correction (after Kumagai and Oba) uses a static permittivity of 7.9 to 8.3 by axis.", "The remaining notes are on the crystal's structure and ground state.", "r²SCAN puts Cu's and Ag's filled d levels too high, so such a compound's gap is typically 0.6 to 1.1 eV too narrow, and can close."], "caution": "Some of these results are doubtful; see the notes after them.", "values": {"host_band_gap_eV": 2.43, "stable_charges": null, "transition_levels": [{"charges": "+2/+1", "above_valence_band_eV": 0.98, "below_conduction_band_eV": 1.45}, {"charges": "+1/-2", "above_valence_band_eV": null, "below_conduction_band_eV": null}]}, "structure": {"cell": {"a": 5.754, "c": 10.812}, "sites": [["Ag", "2a", 0, 0, 0], ["Ag", "2c", 0, 0.5, 0.25], ["Mg", "2b", 0, 0, 0.5], ["Ge", "2d", 0, 0.5, 0.75], ["S", "8g", 0.217, 0.2689, 0.6314]], "relaxed_in": "r²SCAN", "starting_structure": "a calculated one, made by putting other elements into a structure from the Materials Project or the Crystallography Open Database and relaxing it with the learned potential PET-OMat"}, "ground_state": {"method": "r²SCAN", "program": "our DFT code", "energy_above_hull_meV_per_atom": 3, "magnetic_order": "none"}, "notes_on_the_results": {"notes": ["VASP then ran HSE06 on five of the defect's structures and on the perfect cell, with the atoms held. Those are the states that were stable in r²SCAN or might become so, and the hybrid hasn't tested any other charge. The valence-band top is the perfect cell's highest level, moved by r²SCAN's step from its k-point to the true top, and the gap of 2.4 eV is HSE06's by our DFT code.", "The study in r²SCAN has these doubts. The closed shell at a charge of 0 came out unstable beside a stable open one, from whose structure it wasn't started. So a lower form or spin of it may have been missed, and its energy and levels aren't settled. That charge may be the lowest in mid-gap, so the energy there isn't settled. With the Fermi level at the conduction-band bottom, Mg on Ge's site and a distant vacancy of Mg together cost 2.0 eV less, so there this vacancy may turn into such a pair. The hybrid ran only on its structures, so a level beside a charge of 0 isn't settled here either.", "As the Fermi level rises through the gap, the defect's charge seems to go from +2 to +1, then −2. (+2/+1) lies 0.98 eV above the valence-band top and 1.45 eV below the conduction-band bottom. (+1/−2) isn't settled, and came out 1.05 eV above the valence-band top and 1.37 eV below the conduction-band bottom. It takes more than one electron at once (negative U), and there the charge 0 lies 0.96 eV higher and −1 lies 0.19 eV higher.", "Counting from the valence-band top, the study from r²SCAN's energies, in the same gap, has (+2/+1) at 0.83 eV; (+1/−2) at 1.00 eV. Not all of that study's levels are settled.", "At a charge of −2, one Mg atom nearby moves 4.0 Å, into the empty site, and then has 4 S at 2.32 to 2.53 Å, and two S have formed a bond of 2.14 Å. At a charge of +1, with one unpaired electron and 75% of the atoms' spin on two S, one S atom nearby moves 2.2 Å, into the empty site, and then has 2 S at 2.08 Å. At a charge of +2, one S atom nearby moves 2.2 Å, into the empty site, and then has 3 S at 2.08 to 2.11 Å.", "At a charge of +4, +1 and 0 at least one starting structure didn't settle, or rearranged the whole cell, and is left out. At a charge of −2 or above, the vacancy's holes can bond the anions around it in many ways. So further starting structures brought those anions together, or moved one towards the empty site. The most promising new structures, if any, were also relaxed in r²SCAN, and count where it finds them clearly lower. A still lower one isn't ruled out.", "At a charge of −2 it has in effect become Mg on Ge's site beside a vacancy of Mg. At a charge of +2 it has in effect become S on Ge's site beside a vacancy of S. No barrier to that change was calculated, so a plain vacancy may persist, with other levels. Only the nearest neighbours are listed, so longer bonds may be left out.", "HSE06 often makes so wide a gap too narrow, by a few tenths of an eV or, in the widest, by over 2 eV, so levels may lie further from one edge or both than is given, and one just inside the true gap may be missed."]}, "run_times": {"this_property": ["Our DFT code, r²SCAN single point (8 atoms, 4×4×4 k-mesh): 7 s on 4 vCPUs (AMD EPYC).", "Our DFT code, HSE06 single point with band energies (8 atoms, 4×4×4 k-mesh, bands at 1 k-point): 36 s on 16 vCPUs (AMD EPYC).", "Our DFT code, r²SCAN single point with band energies (8 atoms, 5×5×5 k-mesh, bands at 4 k-points): 7 s on 4 vCPUs (AMD EPYC).", "Our DFT code, r²SCAN DFPT Γ-point phonons, permittivity and Born charges with their ground state (8 atoms, 75 k-points, further k-points of its own for the field's response): 33 s on 16 vCPUs (AMD EPYC).", "pydefect, finite-size charge corrections, 68 runs: 2 to 3 s each on 4 vCPUs, summing to 2.5 min.", "Its runs, timed or not, include those on the perfect crystal, and the semilocal search for the defect's structures."]}}